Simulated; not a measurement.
{"formula": "CdZnSeS", "space_group": "R3m", "property": "surface energy and band edges", "of": {"face": "(0 1 -1 2)", "terminations": ["half a plane of S, with CdZn at 2.46 Å beneath it as cut", "half a plane of S, with Se at 0.09 Å beneath it as cut"]}, "method": {"name": "r²SCAN on a slab", "program": "dft"}, "notes": ["The cut leaves half of one plane on each side, and a face that ends in a whole plane can have very different values.", "The cut breaks 5.2 Zn–S (2.43 Å), 3.5 Cd–Se (2.59 Å) and 1.7 Cd–S (2.53 Å) bonds per nm², for the two new faces together.", "The slab's two sides differ, so its energy and stress are their means, and any pair of numbers is in the order of the terminations.", "The slab is bare and stoichiometric. A learned potential (PET-OMat) chose its cut.", "The remaining notes are on the crystal's structure and ground state.", "The gap in r²SCAN is typically 20 to 30% too narrow, by our tests."], "caution": "Some of these results are doubtful; see the notes after them.", "structure": {"cell": {"a": 4.045, "c": 20.293}, "sites": [["Cd", "3a", 0, 0, 0], ["Zn", "3a", 0, 0, 0.4908], ["Se", "3a", 0, 0, 0.6111], ["S", "3a", 0, 0, 0.1246]], "relaxed_in": "r²SCAN", "starting_structure": "a calculated one from the Alexandria database", "slab": {"atoms": 56, "thickness_A": 23.2, "surface_cell": {"a": 7.16, "b": 8.09, "gamma": 90.0}}}, "values": {"mean_surface_energy_J_per_m2": null, "ionisation_energy_eV": null, "electron_affinity_eV": null}, "ground_state": {"method": "r²SCAN", "program": "dft", "energy_above_hull_meV_per_atom": 86, "magnetic_order": "none"}, "notes_on_the_results": {"notes": ["As cut, the slab seems to have an electric field inside, from a polar cut or from charge that passes between its sides, and it wasn't relaxed. Another termination of this face needn't have one. Such a field tilts a slab's levels, and makes its energy depend on its thickness. So its figures are unreliable, and none is given as a value."], "on_the_method": {"known_error": "None applies, since it gives no value."}}, "run_times": {"this_property": ["The learned potential PET-OMat, first guess at the structure, which DFT may not use (4 atoms): 16 s on 4 vCPUs (Intel Xeon).", "The learned potential PET-OMat, screening and relaxations of candidate slabs, 5 runs (at most 128 atoms): from 45 s (1 face) to 2.8 min (12 faces) on 16 vCPUs (AMD EPYC), summing to 7.0 min.", "r²SCAN relaxation in a fixed cell (28 atoms, 9 k-points, cell with vacuum, 5 steps): 82 s on 4 vCPUs (AMD EPYC 7R13).", "r²SCAN relaxation in a fixed cell, 3 runs (cell with vacuum): from 11 s (20 atoms, 8 k-points, 6 steps) to 27 s (28 atoms, 8 k-points, 7 steps) on 16 vCPUs, summing to 57 s.", "r²SCAN single point, 11 runs: from 3 s (4 atoms, 108 k-points) to 2.0 min (4 atoms, 2,254 k-points) on 4 vCPUs, summing to 7.9 min.", "r²SCAN single point, 12 runs: from 11 s (28 atoms, 15 k-points, cell with vacuum) to 3.5 min (32 atoms, 84 k-points, cell with vacuum) on 16 vCPUs, summing to 16 min.", "r²SCAN single point with band energies, 2 runs (cell with vacuum): 39 s (40 atoms, 9 k-points, bands at 20 k-points) and 73 s (28 atoms, 15 k-points, bands at 26 k-points) on 16 vCPUs.", "r²SCAN single point with band energies, 2 runs (4 atoms, bands at 1 k-point): 4 s (75 k-points) and 5 s (196 k-points) on 4 vCPUs (AMD EPYC).", "HSE06 single point (4 atoms, 196 k-points): 11 s on 16 vCPUs (AMD EPYC).", "HSE06 single point, 2 runs (cell with vacuum): 33 s (28 atoms, 4 k-points) and 37 s (20 atoms, 6 k-points) on 16 vCPUs.", "Together these used 7.8 vCPU-hours.", "These runs were for 6 cuts of its faces together."]}}